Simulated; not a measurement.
{"formula": "Sr2ZnS3", "space_group": "Pnma", "property": "point defect", "of": {"defect": "interstitial H"}, "method": {"name": "DD-RSH-CAM supercell at one k-point, with the atoms held where r²SCAN left them after a search in PBEsol, and corrected for its size", "program": "VASP 6.6.1, with our DFT code for the band gap and the permittivities, and pydefect 0.10.1 for the correction", "known_error": "Hydrogen's levels were 0.13 eV from measured ones on average in eight semiconductors, though in wide gaps it came out deep where a shallow state is also seen."}, "notes": ["Charges from +1 to −1 were calculated, in a supercell of 96 atoms whose images lie 11.8 Å apart. There, at one mean-value k-point, away from Γ, VASP relaxed eleven defect structures with PBEsol, and then, with r²SCAN, the best at each charge that the defect held. A relaxation stops, often at its first step in the second functional, once it is predicted to gain under 4 meV more in the first or 8 meV in the second, and that gain is counted. One that runs out of steps may have up to 50 meV left. The size correction (after Kumagai and Oba) uses a static permittivity of 11.5 to 12.2 by axis.", "VASP then ran DD-RSH-CAM on four of the defect's structures and on the perfect cell, with the atoms held. Those are the states that were stable in r²SCAN or might become so, and the hybrid hasn't tested any other charge. The valence-band top is the perfect cell's highest level, moved by r²SCAN's step from its k-point to the true top, and the gap of 4.1 eV is DD-RSH-CAM's by our DFT code. DD-RSH-CAM's share of exact exchange falls from 100% at short range to 21% at long range, which is the inverse of the crystal's electronic permittivity, and is half way between at 0.4 Å.", "Only its likeliest places were calculated, so a lower one may have been missed. Only the nearest neighbours are listed, so longer bonds may be left out.", "The remaining notes are on the crystal's structure and ground state.", "The gap in r²SCAN is typically 20 to 30% too narrow, by our tests."], "structure": {"cell": {"a": 8.481, "b": 4.072, "c": 16.438}, "sites": [["Sr", "4c", 0.0804, 0.25, 0.2149], ["Sr", "4c", 0.2424, 0.25, 0.9579], ["Zn", "4c", 0.128, 0.25, 0.6338], ["S", "4c", 0.0061, 0.25, 0.4006], ["S", "4c", 0.1812, 0.25, 0.7737], ["S", "4c", 0.3737, 0.25, 0.5719]], "relaxed_in": "r²SCAN", "starting_structure": "a calculated one from the Materials Project"}, "values": {"host_band_gap_eV": 4.07, "stable_charges": [1, -1], "transition_levels": [{"charges": "+1/-1", "above_valence_band_eV": 2.41, "below_conduction_band_eV": 1.66}]}, "ground_state": {"method": "r²SCAN", "program": "our DFT code", "energy_above_hull_meV_per_atom": 36, "magnetic_order": "none"}, "notes_on_the_results": {"notes": ["As the Fermi level rises through the gap, the defect's charge goes from +1 to −1. (+1/−1) lies 2.41 eV above the valence-band top and 1.66 eV below the conduction-band bottom. It takes more than one electron at once (negative U), and there the charge 0 lies 0.92 eV higher.", "Counting from the valence-band top, the study from r²SCAN's energies, in HSE06's gap of 3.4 eV, has (+1/−1) at 1.88 eV. That puts (+1/−1) 1.49 eV below HSE06's conduction-band bottom.", "At a charge of +1, it has 1 S at 1.36 Å. At a charge of −1, it has 3 Sr at 2.28 to 2.34 Å."]}, "run_times": {"this_property": ["Our DFT code, r²SCAN DFPT permittivity and Born charges with their ground state (24 atoms, 30 k-points, further k-points of its own for the field's response): 67 s on 16 vCPUs (AMD EPYC).", "Our DFT code, RPA@r²SCAN dielectric matrix at one q-point with its ground state (24 atoms, 2 k-points, 2,368 empty bands, 100 eV screening cutoff): 2.5 min on 16 vCPUs (AMD EPYC).", "Our DFT code, DD-RSH-CAM single point (24 atoms, 24 k-points): 1.7 min on 32 vCPUs (AMD EPYC).", "Our DFT code, r²SCAN single point (24 atoms, 16 k-points): 11 s on 4 vCPUs (AMD EPYC 9R45).", "Our DFT code, HSE06 single point (24 atoms, 24 k-points): 1.8 min on 32 vCPUs (AMD EPYC).", "Our DFT code, r²SCAN single point with band energies (24 atoms, 32 k-points, bands at 4 k-points): 33 s on 4 vCPUs (AMD EPYC).", "Our DFT code, r²SCAN DFPT Γ-point phonons, permittivity and Born charges with their ground state (24 atoms, 30 k-points, further k-points of its own for the field's response): 2.3 min on 16 vCPUs (AMD EPYC).", "pydefect, finite-size charge corrections, 19 runs: 2 to 4 s each on 4 vCPUs, summing to 48 s.", "Its runs, timed or not, include those on the perfect crystal, and the semilocal search for the defect's structures."]}}